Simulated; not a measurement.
{"formula": "YZr2F11", "space_group": "Ibam", "property": "elastic stiffness", "method": {"name": "r²SCAN, from the stresses under small strains with the atoms relaxed, at 0 K", "program": "dft", "known_error": "In our tests of r²SCAN on semiconductors and insulators without moments, the bulk modulus was typically 6% from the measured one (167 crystals), and the shear modulus 4%, mostly too high (57)."}, "notes": ["The remaining notes are on the crystal's structure and ground state.", "The gap of a halide in r²SCAN is typically 25 to 35% too narrow, by our tests."], "caution": "Some of these results are doubtful; see the notes after them.", "structure": {"cell": {"a": 7.747, "b": 9.923, "c": 10.594}, "sites": [["Y", "4a", 0, 0, 0.25], ["Zr", "8j", 0.1369, 0.3184, 0], ["F", "4d", 0.5, 0, 0], ["F", "8j", 0.1286, 0.7174, 0], ["F", "16k", 0.101, 0.1804, 0.14], ["F", "16k", 0.2286, 0.0752, 0.3671]], "relaxed_in": "r²SCAN", "starting_structure": "a calculated one from the Alexandria database"}, "values": {"bulk_modulus_GPa": null, "shear_modulus_GPa": null, "young_modulus_GPa": null, "poisson_ratio": null, "elastically_stable": null, "elastic_constants_GPa": null, "density_g_per_cm3": 3.92}, "ground_state": {"method": "r²SCAN", "program": "dft", "energy_above_hull_meV_per_atom": 9, "magnetic_order": "none"}, "notes_on_the_results": {"notes": ["A strain of about 1% moves atoms by up to 0.20 Å, too far for the stresses to be taken as linear in it, so there are no reliable elastic constants. The crystal is very soft along that motion, or unstable. Atoms of the site F3, counting that element's sites in the structure's order, move furthest, one of them roughly along [011], under the strain ε₁ = −1%, ε₄ = −1.5% (x along a and y in the plane of a and b).", "A linear fit to the stresses all the same gives, in GPa, C₁₁ = 200, C₁₂ = 65.0, C₁₃ = 39.2, C₂₂ = 187, C₂₃ = 72.0, C₃₃ = 116, C₄₄ = 45.1, C₅₅ = 55.1, C₆₆ = 73.1 (atoms relaxed under strains of about 1%, x along a and y in the plane of a and b). Hill's mean of those gives a bulk modulus of 91.5 GPa and a shear modulus of 54.4 GPa. These numbers may be far off, and don't count as results."]}, "run_times": {"this_property": ["r²SCAN relaxation in a fixed cell for the elastic constants, 6 runs (28 atoms, 45 k-points): from 12 s (5 steps) to 24 s (7 steps) on 16 vCPUs (AMD EPYC), summing to 1.9 min."]}}